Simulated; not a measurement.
{"formula": "BaCa(CO3)2", "space_group": "P2_1/m", "property": "elastic stiffness", "method": {"name": "r²SCAN, from the stresses under strains of about 1% with the atoms relaxed, at 0 K", "program": "dft", "known_error": "In our tests of r²SCAN on semiconductors and insulators without moments, the bulk modulus was typically 6% from the measured one (167 crystals), and the shear modulus 4%, mostly too high (57)."}, "notes": ["The constants are the independent ones, in Voigt's notation, with x along a and y in the plane of a and b.", "The first three moduli are a polycrystal's, as Hill's means of Reuss's and Voigt's bounds, and they give the sound speeds and the Debye temperature. The hydrostatic bulk modulus is a single crystal's, in the limit of zero pressure. The minimum conductivity is Cahill's estimate of what vibrations alone would carry in the same solid fully disordered, at high temperature, and isn't the crystal's.", "An elastically stable crystal can still have unstable vibrations.", "The remaining notes are on the crystal's structure and ground state.", "The gap in r²SCAN is typically 20 to 30% too narrow, by our tests."], "structure": {"cell": {"a": 6.541, "b": 5.249, "c": 8.093, "beta": 106.22}, "sites": [["Ba", "2e", 0.2102, 0.25, 0.3518], ["Ca", "2e", 0.3038, 0.25, 0.8767], ["C", "2e", 0.7478, 0.25, 0.399], ["C", "2e", 0.7531, 0.25, 0.8854], ["O", "2e", 0.6402, 0.25, 0.5086], ["O", "2e", 0.9374, 0.25, 0.8638], ["O", "4f", 0.1923, 0.5382, 0.6538], ["O", "4f", 0.3475, 0.5394, 0.1063]], "relaxed_in": "r²SCAN", "starting_structure": "a calculated one from the Materials Project"}, "values": {"bulk_modulus_GPa": 63.5, "shear_modulus_GPa": 29.8, "young_modulus_GPa": 77.2, "poisson_ratio": 0.3, "elastically_stable": true, "elastic_constants_GPa": {"C11": 131, "C12": 31.9, "C13": 35.8, "C22": 147, "C23": 55.9, "C33": 74.1, "C44": 33.9, "C55": 23.8, "C66": 30.5, "C15": 1.2, "C25": -5.8, "C35": -6.7, "C46": -13.6}, "density_g_per_cm3": 3.7, "hydrostatic_bulk_modulus_GPa": 60.5, "bulk_modulus_bounds_GPa": [60.5, 66.6], "shear_modulus_bounds_GPa": [26.7, 32.9], "universal_anisotropy_index": 1.3, "bulk_over_shear_modulus": 2.13, "young_moduli_along_x_y_z_GPa": [113, 104, 47.3], "linear_compressibilities_along_x_y_z_per_TPa": [4.32, 2.17, 10.1], "longitudinal_sound_speed_km_per_s": 5.28, "transverse_sound_speed_km_per_s": 2.84, "mean_sound_speed_km_per_s": 3.17, "debye_temperature_K": 397, "minimum_lattice_thermal_conductivity_W_per_m_K": 1.1}, "measured": ["The measured bulk modulus is 57 ± 3 GPa, at room temperature, by x-ray diffraction under pressure, on natural single crystals and powder (Chuliá-Jordán et al., Scientific Reports, 2022).", "A bulk modulus that is fitted to volumes under pressure depends on how fast the fit lets it rise with pressure, and can be off by several per cent. At room temperature it also tends to lie below its value at 0 K.", "Measured: bulk modulus 57 GPa (barytocalcite, monoclinic, single crystal, 300 K, high-pressure single-crystal and powder XRD).", "Measured: density 3.66 g/cm³ (barytocalcite, measured specific gravity, natural mineral).", "Measured: density 3.66 g/cm³ (barytocalcite).", "Measured: density 3.72 g/cm³ (barytocalcite, X-ray density, X-ray cell)."], "ground_state": {"method": "r²SCAN", "program": "dft", "energy_above_hull_meV_per_atom": 0, "magnetic_order": "none"}, "notes_on_the_results": {"notes": ["The remaining notes are on the crystal's structure and ground state.", "The crystal's relaxation began in space group P2_1 with 20 atoms in the primitive cell, and ended within 0.03 Å of the higher symmetry of space group P2_1/m."]}, "run_times": {"this_property": ["r²SCAN relaxation in a fixed cell for the elastic constants, 9 runs (20 atoms, 72 k-points): from 8 s (1 step) to 21 s (6 steps) on 16 vCPUs (AMD EPYC), summing to 2.6 min."]}}